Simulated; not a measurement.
{"formula": "Cs2SnIBr3", "space_group": "I4mm", "property": "effective masses", "method": {"name": "r²SCAN+rVV10 without spin–orbit coupling or phonons, as the bare bands' conductivity masses, averaged over each edge's carriers at 300 K", "program": "The DFT code and BoltzTraP2 26.3.1", "known_error": "In our tests against HSE06 with spin–orbit coupling, r²SCAN's mean masses were 8% off for the electrons of 12 semiconductors and 13% off for the holes of nine, which were mostly too light."}, "notes": ["A carrier's mass is the harmonic mean over directions.", "The distance to the next band is the least at one k-point, among the states within 0.1 eV of the edge.", "Spin–orbit coupling on its heavy atoms can change the masses markedly.", "Values are capped at 50 mₑ. A heavier mass is only rough, and the interpolation's noise can make it far too light.", "Coordinates of k are in the reciprocal axes of the conventional cell.", "The remaining notes are on the crystal's structure and ground state.", "The gap of a halide in r²SCAN+rVV10 is typically 25 to 35% too narrow, by our tests.", "With spin–orbit coupling a gap in r²SCAN+rVV10 is usually too narrow, so it needn't be nearer the real one than the gap without."], "values": {"electron_mass_mₑ": 0.27, "electron_masses_by_direction_mₑ": {"in the ab plane": 0.18, "along c": 5.0}, "electron_density_of_states_mass_mₑ": 0.75, "effective_density_of_conduction_states_at_300_K_per_cm3": 1.6e+19, "conduction_bottom_at": "zone-boundary point k = (0.5, 0.5, 0)", "distance_to_the_next_conduction_band_eV": 0.0, "hole_mass_mₑ": 0.17, "hole_masses_by_direction_mₑ": {"in the ab plane": 0.11, "along c": "over 50"}, "hole_density_of_states_mass_mₑ": 0.62, "effective_density_of_valence_states_at_300_K_per_cm3": 1.2e+19, "valence_top_at": "zone-boundary point k = (0.5, 0.5, 0)", "distance_to_the_next_valence_band_eV": 1.96}, "structure": {"cell": {"a": 5.752, "c": 18.494}, "sites": [["Cs", "2a", 0, 0, 0], ["Cs", "2a", 0, 0, 0.2721], ["Sn", "2a", 0, 0, 0.6259], ["I", "2a", 0, 0, 0.7999], ["Br", "2a", 0, 0, 0.4697], ["Br", "4b", 0, 0.5, 0.1304]], "relaxed_in": "r²SCAN+rVV10", "starting_structure": "a calculated one from the Open Quantum Materials Database"}, "ground_state": {"method": "r²SCAN+rVV10", "program": "dft", "energy_above_hull_meV_per_atom": 12, "magnetic_order": "none"}, "notes_on_the_results": {"notes": ["Holes, whose edge lies at the zone-boundary point k = (0.5, 0.5, 0): 0.11 mₑ in the ab plane and 2300 along c, with a harmonic mean of 0.17. Their density-of-states mass, with all bands and valleys, is 0.62 mₑ. At the edge's own wavevector, the next band lies 2.06 eV lower. Among the states within 0.1 eV of the edge, that vertical distance falls to about 1.96 eV."]}, "run_times": {"this_property": ["r²SCAN+rVV10 single point with band energies, 2 runs (7 atoms, 32 k-points): 14 s (bands at 27 k-points) and 26 s (bands at 64 k-points) on 4 vCPUs (Intel Xeon).", "r²SCAN+rVV10 single point with band energies, 4 runs (7 atoms, 32 k-points): from 10 s (bands at 158 k-points) to 18 s (bands at 320 k-points) on 16 vCPUs, summing to 58 s.", "BoltzTraP2, band interpolation and Boltzmann transport (7 atoms, 3 bands, 486 irreducible k-points): 9 s on 4 vCPUs (Intel Xeon).", "Together these used 19 vCPU-minutes."]}}